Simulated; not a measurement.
{"formula": "MnCu4Zn", "space_group": "P4/mmm", "property": "electric field gradients and quadrupole couplings", "method": {"name": "r²SCAN", "program": "dft", "known_error": "In our tests on 74 crystals, none a known magnet or with a U, 83 quadrupole couplings lay typically 10% from the measured ones, but small ones can be far off, and in four salts with nearly degenerate d orbitals Fe's Mössbauer splittings were mostly 1.6 to 3 times too large."}, "notes": ["The gradients are for atoms at rest. Vzz is the tensor's principal value of largest size. A coupling is the size of eQVzz/h, for the isotope's tabulated quadrupole moment Q (Stone, IAEA, INDC(NDS)-0833, 2021). A site's number counts its element's sites in the structure's order.", "The gradients are those of the magnetic state, whose order, uneven filling of the orbitals or slight distortion can give a site a gradient or an asymmetry that the structure's symmetry forbids. Where it makes a site's atoms differ, the largest is given. An NQR line leaves out the hyperfine field of that order, which would split it.", "The remaining notes are on the crystal's structure and ground state.", "r²SCAN can give a metal moments that are too large, or that the real one lacks, and can choose the wrong order."], "caution": "Some of these results are doubtful; see the notes after them.", "structure": {"cell": {"a": 3.017, "c": 8.155}, "sites": [["Mn", "1a", 0, 0, 0], ["Cu", "2g", 0, 0, 0.3333], ["Cu", "2h", 0.5, 0.5, 0.1724], ["Zn", "1d", 0.5, 0.5, 0.5]], "relaxed_in": "r²SCAN", "starting_structure": "a calculated one from the Alexandria database"}, "values": {"sites": {"Mn": {"Vzz_1e21_V_per_m2": -0.18, "asymmetry": 0.0, "isotope": "55Mn", "quadrupole_coupling_size_MHz": 1.44, "highest_NQR_line_MHz": 0.433}, "Cu1": {"Vzz_1e21_V_per_m2": -0.52, "asymmetry": 0.0, "Vzz_axis": "along c (along its bonds to Cu and Mn)", "isotope": "63Cu", "quadrupole_coupling_size_MHz": 2.79, "highest_NQR_line_MHz": 1.39}, "Cu2": {"Vzz_1e21_V_per_m2": -0.47, "asymmetry": 0.0, "Vzz_axis": "along c (towards a neighbouring Zn)", "isotope": "63Cu", "quadrupole_coupling_size_MHz": 2.48, "highest_NQR_line_MHz": 1.24}, "Zn": {"Vzz_1e21_V_per_m2": -0.93, "asymmetry": 0.0, "isotope": "67Zn", "quadrupole_coupling_size_MHz": 2.74, "highest_NQR_line_MHz": 0.821}}}, "ground_state": {"method": "r²SCAN", "program": "dft", "energy_above_hull_meV_per_atom": 38, "magnetic_order": "antiferromagnetic"}, "notes_on_the_results": {"notes": ["At Cu1, a coarser mesh of k-points changes the gradient by 6%.", "By Löwdin's projections, Cu1's d orbitals hold 9.81 electrons, and dxy + dx²−y² − (dxz + dyz)/2 − dz² is +0.01, with z along the axis of Vzz; Cu2's d orbitals hold 9.76 electrons, and dxy + dx²−y² − (dxz + dyz)/2 − dz² is 0.00, with z along the axis of Vzz. These counts move charge from anions to cations, so they compare only between sites with like neighbours, and to about 0.03 electron. A positive imbalance makes Vzz more positive, but uneven p orbitals, which aren't counted, often outweigh it.", "At Mn and Zn, a coarser mesh of k-points may change the gradient by up to a quarter, or by 0.04 × 10²¹ V/m² where it is small."]}, "run_times": {"this_property": ["r²SCAN single point with electric field gradients, 2 runs (12 atoms, spin-polarised): 45 s (576 k-points) and 1.7 min (1,350 k-points) on 16 vCPUs (Intel Xeon).", "r²SCAN single point (12 atoms, 576 k-points, spin-polarised): 40 s on 16 vCPUs (Intel Xeon).", "Together these used 50 vCPU-minutes."]}}